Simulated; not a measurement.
{"formula": "Ir5In3", "space_group": "Cmmm", "property": "Mössbauer parameters", "of": {"nucleus": "193Ir"}, "method": {"name": "r²SCAN", "program": "dft", "known_error": "These runs use's own PAW data, which differ from the ground state's."}, "notes": ["Spin–orbit coupling is left out, which can move the gradients at and beside Ir and In. In our tests it moved some heavy elements' by next to nothing, and Bi's in Bi₂Se₃ by over half.", "Where the asymmetry is near 1, the signs and Vzz's axis say little."], "values": {"sites": {"Ir1": {"isomer_shift_mm_per_s": -0.78, "quadrupole_splitting_mm_per_s": 0.68, "Vzz_1e21_V_per_m2": 4.32, "asymmetry": 0.38, "Vzz_axis": "along c"}, "Ir2": {"isomer_shift_mm_per_s": -0.98, "quadrupole_splitting_mm_per_s": 2.6, "Vzz_1e21_V_per_m2": 15.7, "asymmetry": 0.67, "Vzz_axis": "along a"}, "Ir3": {"isomer_shift_mm_per_s": -0.96, "quadrupole_splitting_mm_per_s": 2.81, "Vzz_1e21_V_per_m2": 16.2, "asymmetry": 0.89, "Vzz_axis": "along a"}}, "mean_isomer_shift_mm_per_s": -0.93}, "structure": {"cell": {"a": 7.449, "b": 8.369, "c": 4.139}, "sites": [["Ir", "2a", 0, 0, 0], ["Ir", "4e", 0.25, 0.25, 0], ["Ir", "4h", 0.2542, 0, 0.5], ["In", "2b", 0.5, 0, 0], ["In", "4j", 0, 0.2354, 0.5]], "relaxed_in": "r²SCAN", "starting_structure": "a guess, made by putting other elements into a known structure and scaling its cell"}, "ground_state": {"method": "r²SCAN", "program": "dft", "energy_above_hull_meV_per_atom": 175, "magnetic_order": "none"}, "notes_on_the_results": {"notes": ["The parameters are for atoms at rest. Velocities are for the γ ray of 73 keV. The splitting has the sign of eQVzz, for the ground level's tabulated quadrupole moment Q of +751 mb (Stone, IAEA, INDC(NDS)-0833, 2021). A site's number counts its element's sites in the structure's order.", "By Löwdin's projections in the DFT code, Ir1's d orbitals hold 7.95 electrons, and dxy + dx²−y² − (dxz + dyz)/2 − dz² is −0.02, with z along the axis of Vzz; Ir2's d orbitals hold 8.13 electrons, and dxy + dx²−y² − (dxz + dyz)/2 − dz² is −0.09, with z along the axis of Vzz; Ir3's d orbitals hold 8.12 electrons, and dxy + dx²−y² − (dxz + dyz)/2 − dz² is −0.05, with z along the axis of Vzz. These counts move charge from anions to cations, so they compare only between sites with like neighbours, and to about 0.03 electron. A positive imbalance makes Vzz more positive, but uneven p orbitals, which aren't counted, often outweigh it.", "The isomer shift is against Ir metal, from the density at the nucleus by a straight line that is fitted to the measured shifts of 7 sites. So few sites make the known error itself unsure, and five of them are complex ions, which we calculated in salts of our own choice."]}, "run_times": {"this_property": ["r²SCAN single point with electric field gradients (8 atoms, 3,146 k-points): 2.2 min on 4 vCPUs (Intel Xeon).", "r²SCAN single point with electric field gradients on a coarser k-mesh as a check (8 atoms, 1,458 k-points): 38 s on 4 vCPUs (Intel Xeon).", "r²SCAN single point (8 atoms, 686 k-points): 49 s on 4 vCPUs (AMD EPYC).", "Together these used 15 vCPU-minutes."]}}